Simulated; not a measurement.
{"formula": "Zr5Si2Sb2", "space_group": "Cmce", "property": "orbital make-up of the electronic states", "method": {"name": "r²SCAN, with Löwdin's projections of the states", "program": "our DFT code", "known_error": "In our tests on 61 crystals, our DFT code and VASP agreed within 0.05 eV on a centre and 1 point on a share nine times in ten, but another choice of orbitals often changes a share by 10 to 60% of itself, and typically moves a centre by 0.1 eV, or by 0.3 for an early metal's d and 0.7 for a metal's p."}, "notes": ["Our DFT code projects the states on free atoms' orbitals, made orthogonal by Löwdin's method, and our own script averages over energy, so counts and shares are approximate.", "A shell's centre is the mean energy of the middle 80% of its filled states, over all its element's atoms, and its marks are the means around their 10% and 90% points. Its count includes its share of the bonds, so a formally empty shell has one too.", "Energies are from the Fermi level, and states are counted down to −17 eV. A shell may have gaps between its marks, so its centre is a mean and needn't be a level. Weight in a distant band can pull a mark far out, and the centre too.", "Densities of states are of both spins, and are converged to about 5%, except beside narrow peaks and in dips. Those at the Fermi level are averaged over about 0.1 eV, so beside a steep edge they take in its tail.", "The rest of the states lies in shells that aren't named, such as most elements' outer s, or in no orbital, as between the atoms. Most metals' empty p shells aren't projected on, so their neighbours' counts and shares take in part of that weight.", "These states are calculated without spin–orbit coupling, which would split Sb 5p."], "values": {"filled_shells": {"Zr 4d": {"electrons_per_atom": 3.2, "centre_eV": -2.19, "lower_mark_eV": -6.0, "upper_mark_eV": -0.5}, "Si 3p": {"electrons_per_atom": 3.0, "centre_eV": -3.25, "lower_mark_eV": -5.7, "upper_mark_eV": -1.9}, "Sb 5s": {"electrons_per_atom": 1.5, "centre_eV": -10.08, "lower_mark_eV": -10.8, "upper_mark_eV": -8.0}, "Sb 5p": {"electrons_per_atom": 3.6, "centre_eV": -3.37, "lower_mark_eV": -5.0, "upper_mark_eV": -1.8}}, "states_at_the_fermi_level_per_eV_per_atom": 0.48, "mean_states_per_eV_per_atom_in_ranges_from_the_fermi_level": {"−1.5 to 0 eV": 0.58, "−0.3 to 0 eV": 0.4, "0 to 0.3 eV": 0.6, "0 to 1.5 eV": 0.59}, "shares_at_the_fermi_level_percent": {"Zr 4d": 82, "Sb 5p": 5, "Si 3p": 4, "the rest": 7}, "states_at_the_fermi_level_per_eV_per_atom_of_its_element": {"Zr 4d": 0.71, "Si 3p": 0.096, "Sb 5s": 0.009, "Sb 5p": 0.11}}, "structure": {"cell": {"a": 14.262, "b": 7.301, "c": 7.233}, "sites": [["Zr", "4a", 0, 0, 0], ["Zr", "16g", 0.1243, 0.1661, 0.3309], ["Si", "8f", 0, 0.1237, 0.6231], ["Sb", "8d", 0.2081, 0, 0]], "relaxed_in": "r²SCAN", "starting_structure": "a calculated one from the Alexandria database"}, "ground_state": {"method": "r²SCAN", "program": "our DFT code", "energy_above_hull_meV_per_atom": 0, "magnetic_order": "none"}, "notes_on_the_results": {"notes": ["Within 1.5 eV of the Fermi level the density of states, per eV and atom and averaged over about 0.1 eV, is highest (0.84) at −0.80 eV. It stays above half of that from −1.13 to −0.18 eV. Within 1.5 eV of the Fermi level it is lowest (0.32) at −1.20 eV."]}, "run_times": {"this_property": ["Our DFT code, r²SCAN single point with density of states (18 atoms, 180 k-points, 900-point k-mesh for the density of states): 51 s on 16 vCPUs (AMD EPYC)."]}}